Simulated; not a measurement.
{"formula": "GaAs", "space_group": "F-43m", "property": "the optical frequencies, with the atoms that move in each", "method": {"name": "lattice dynamics at Γ, starting from the crystal as relaxed in r²SCAN+rVV10", "program": "our DFT code", "run_in": "r²SCAN+rVV10", "as_run": ["Our DFT code calculated the vibrations at Γ from displacements in r²SCAN+rVV10, for the relaxed crystal."], "in_general": "The harmonic frequencies at the zone centre of the primitive cell are calculated in the ground state's own method and magnetic order, for a metal or an insulator. They leave out the longitudinal shift, anharmonicity and the rest of the zone, so they can't show that a crystal is stable. Against 15 or more crystals' measurements, r²SCAN's and HSE06's highest frequency was typically 2 or 3% off, more if soft. Our DFT code gives the force constants, or VASP the forces on displaced atoms, from which our own scripts take them. The scripts impose the crystal's symmetry and the acoustic sum rule, and find the modes."}, "notes": ["Our DFT code calculated the vibrations at Γ from displacements in r²SCAN+rVV10, for the relaxed crystal."], "values": {"lowest_optical_vibration_at_Γ_in_cm⁻¹": 269, "highest_vibration_at_Γ_without_the_longitudinal_shift_in_cm⁻¹": 269}, "structure": {"cell": {"a": 5.646}, "sites": [["Ga", "4a", 0, 0, 0], ["As", "4c", 0.25, 0.25, 0.25]], "relaxed_in": "r²SCAN+rVV10", "starting_structure": "a measured one from the Crystallography Open Database"}, "notes_on_the_results": {"notes": ["Optical vibrations at Γ in cm⁻¹: 269 (×3). Its kinetic energy is 52% Ga and 48% As. In a polar crystal these are the transverse frequencies.", "Each element's frequency in cm⁻¹, if one of its atoms moved in every primitive cell, all in step, with the other atoms held, as a root mean square over sites and directions: Ga 193 and As 186. That leaves out the forces between an atom and its own copies, the nearest 4.0 Å away, so an atom that moved alone could be far faster. The root mean square of all the frequencies at Γ, with the three acoustic ones as zero, is 190 cm⁻¹."]}, "run_times": {"this_calculation": ["Our DFT code, r²SCAN+rVV10 finite-difference Γ-point phonons with their ground state (2 atoms, 8×8×8 k-mesh): 44 s on 4 vCPUs (Intel Xeon)."]}}